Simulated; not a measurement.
{"formula": "La8Ge5Te", "space_group": "I-4", "property": "orbital make-up of the electronic states", "method": {"name": "r²SCAN, with Löwdin's projections of the states", "program": "our DFT code", "known_error": "In our tests on 61 crystals, our DFT code and VASP agreed within 0.05 eV on a centre and 1 point on a share nine times in ten, but another choice of orbitals often changes a share by 10 to 60% of itself, and typically moves a centre by 0.1 eV, or by 0.3 for an early metal's d and 0.7 for a metal's p."}, "notes": ["Our DFT code projects the states on free atoms' orbitals, made orthogonal by Löwdin's method, and our own script averages over energy, so counts and shares are approximate.", "A shell's centre is the mean energy of the middle 80% of its filled states, over all its element's atoms, and its marks are the means around their 10% and 90% points. Its count includes its share of the bonds, so a formally empty shell has one too.", "Energies are from the Fermi level, and states are counted down to −12 eV, or −17 for La 5d, Ge 4s, Ge 4p, Te 5s and Te 5p. A shell may have gaps between its marks, so its centre is a mean and needn't be a level. Weight in a distant band can pull a mark far out, and the centre too.", "Densities of states are of both spins, and are converged to about 5%, except beside narrow peaks and in dips. Those at the Fermi level are averaged over about 0.1 eV, so beside a steep edge they take in its tail.", "The rest of the states lies in shells that aren't named, such as most elements' outer s, or in no orbital, as between the atoms. Most metals' empty p shells aren't projected on, so their neighbours' counts and shares take in part of that weight.", "The d shell of La is wide enough to take in part of the neighbours' states, so its weight in the filled states and at the Fermi level can be too high.", "The f shell of La is empty in the free atom, so its count is mixed in from other states, and its weight in the filled states and at the Fermi level depends much on the projection.", "These states are calculated without spin–orbit coupling, which would split Te 5p."], "caution": "The crystal's structure or ground state is in some doubt; see the notes after the results.", "structure": {"cell": {"a": 9.462, "c": 9.384}, "sites": [["La", "8g", 0.0659, 0.312, 0.9363], ["La", "8g", 0.0716, 0.1706, 0.3125], ["Ge", "2a", 0, 0, 0], ["Ge", "8g", 0.1293, 0.2492, 0.6243], ["Te", "2c", 0, 0.5, 0.25]], "relaxed_in": "r²SCAN", "starting_structure": "a calculated one from the Alexandria database"}, "values": {"filled_shells": {"La 5d": {"electrons_per_atom": 2.0, "centre_eV": -2.05, "lower_mark_eV": null, "upper_mark_eV": -0.5}, "La 4f": {"electrons_per_atom": 0.1, "centre_eV": -1.42, "lower_mark_eV": -4.2, "upper_mark_eV": -0.4}, "Ge 4s": {"electrons_per_atom": 1.4, "centre_eV": -7.81, "lower_mark_eV": -8.1, "upper_mark_eV": -7.3}, "Ge 4p": {"electrons_per_atom": 3.0, "centre_eV": -1.63, "lower_mark_eV": -2.5, "upper_mark_eV": -0.9}, "Te 5s": {"electrons_per_atom": 1.6, "centre_eV": -12.15, "lower_mark_eV": -12.2, "upper_mark_eV": -12.0}, "Te 5p": {"electrons_per_atom": 4.3, "centre_eV": -4.05, "lower_mark_eV": -4.2, "upper_mark_eV": -2.8}}, "states_at_the_fermi_level_per_eV_per_atom": 0.78, "mean_states_per_eV_per_atom_in_ranges_from_the_fermi_level": {"−1.5 to 0 eV": 0.69, "−0.3 to 0 eV": 0.44, "0 to 0.3 eV": 1.03, "0 to 1.5 eV": 1.07}, "shares_at_the_fermi_level_percent": {"La 5d": 81, "La 4f": 7, "Ge 4p": 6, "Te 5p": 1, "the rest": 5}, "states_at_the_fermi_level_per_eV_per_atom_of_its_element": {"La 5d": 1.11, "La 4f": 0.09, "Ge 4s": 0.009, "Ge 4p": 0.14, "Te 5s": 0.008, "Te 5p": 0.059}}, "ground_state": {"method": "r²SCAN", "program": "our DFT code", "energy_above_hull_meV_per_atom": 20, "magnetic_order": "ferromagnetic", "kind_of_order_is_decided_in_this_method": false}, "notes_on_the_results": {"notes": ["Part of La 5d lies far down, among the s bands, which pull its lower mark down to −6.5 eV, so that isn't given as a value.", "Within 1.5 eV of the Fermi level the density of states, per eV and atom and averaged over about 0.1 eV, is highest (2.13) at the upper end of that range. Within 1.5 eV of the Fermi level it is lowest (0.030) at −0.50 eV.", "The remaining notes are on the crystal's structure and ground state.", "The magnetic order is undecided, since the lowest states are too close to rank with confidence. DFT often gives a metal weak moments that the real one lacks, so this one's may not be real."]}, "run_times": {"this_property": ["Our DFT code, r²SCAN single point with density of states (14 atoms, 6×6×6 k-mesh, 10×10×10 k-mesh for the density of states, spin-polarised): 5.9 min on 16 vCPUs (AMD EPYC)."]}}